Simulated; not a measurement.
{"formula": "Li2SrThF8", "space_group": "I-4", "property": "elastic stiffness", "method": {"name": "r²SCAN, from the stresses under strains of about 1% with the atoms relaxed, at 0 K", "program": "dft", "known_error": "In our tests of r²SCAN on semiconductors and insulators without moments, the bulk modulus was typically 6% from the measured one (167 crystals), and the shear modulus 4%, mostly too high (57)."}, "notes": ["The constants are the independent ones, in Voigt's notation, with x along a and y in the plane of a and b.", "The first three moduli are a polycrystal's, as Hill's means of Reuss's and Voigt's bounds, and they give the sound speeds and the Debye temperature. The hydrostatic bulk modulus is a single crystal's, in the limit of zero pressure. The minimum conductivity is Cahill's estimate of what vibrations alone would carry in the same solid fully disordered, at high temperature, and isn't the crystal's.", "An elastically stable crystal can still have unstable vibrations.", "The values leave out spin–orbit coupling.", "The remaining notes are on the crystal's structure and ground state.", "The gap of a halide in r²SCAN is typically 25 to 35% too narrow, by our tests.", "With spin–orbit coupling a gap in r²SCAN is usually too narrow, so it needn't be nearer the real one than the gap without."], "structure": {"cell": {"a": 5.301, "c": 11.547}, "sites": [["Li", "2a", 0, 0, 0], ["Li", "2c", 0, 0.5, 0.25], ["Sr", "2b", 0, 0, 0.5], ["Th", "2d", 0, 0.5, 0.75], ["F", "8g", 0.1416, 0.2707, 0.9132], ["F", "8g", 0.1596, 0.7767, 0.3227]], "relaxed_in": "r²SCAN", "starting_structure": "a calculated one from the Alexandria database"}, "values": {"bulk_modulus_GPa": 67.9, "shear_modulus_GPa": 25.7, "young_modulus_GPa": 68.6, "poisson_ratio": 0.33, "elastically_stable": true, "elastic_constants_GPa": {"C11": 91.0, "C12": 48.6, "C13": 53.3, "C33": 129, "C44": 30.4, "C66": 25.6, "C16": 10.8}, "density_g_per_cm3": 4.97, "hydrostatic_bulk_modulus_GPa": 66.9, "bulk_modulus_bounds_GPa": [66.9, 69.0], "shear_modulus_bounds_GPa": [23.8, 27.6], "universal_anisotropy_index": 0.83, "bulk_over_shear_modulus": 2.64, "young_moduli_along_x_y_z_GPa": [49.4, 49.4, 87.9], "linear_compressibilities_along_x_y_z_per_TPa": [6.14, 6.14, 2.69], "longitudinal_sound_speed_km_per_s": 4.54, "transverse_sound_speed_km_per_s": 2.28, "mean_sound_speed_km_per_s": 2.55, "debye_temperature_K": 319, "minimum_lattice_thermal_conductivity_W_per_m_K": 0.89}, "ground_state": {"method": "r²SCAN", "program": "dft", "energy_above_hull_meV_per_atom": 16, "magnetic_order": "none"}, "run_times": {"this_property": ["r²SCAN relaxation in a fixed cell for the elastic constants, 5 runs (12 atoms, 128 k-points): from 6 s (1 step) to 54 s (5 steps) on 16 vCPUs, summing to 1.8 min."]}}